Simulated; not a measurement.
{"material": "amorphous C₃₉B₃₁H₃₀ at 1.558 g/cm³", "family": "covalent amorphous films", "design": {"base": "C", "second": "H", "second_percent": 30, "third": "B", "third_percent": 31, "fourth": null, "fourth_percent": 0, "packing": 64}, "nominal_atomic_percent": {"B": 31.0, "C": 39.0, "H": 30.0}, "method": "One cell of this glass, which learned potentials quenched from the melt and DFT then relaxed. One cell's values scatter about the glass's. Springs hindered gas molecules from forming while it was hot, and where there is Si they also hinder any O from bonding to C or H. The density is an input. So fast a quench leaves far more dangling bonds than a real film has, and the composition may really crystallise or unmix. VASP then calculated the cells in r²SCAN+rVV10 at one k-point, without spin. A cell counts as relaxed if no force is over 0.15 eV/Å. A learned potential proposes how the ions follow a strain or a field, and directions in which it slides are pinned. That can leave one cell's modulus a fifth too high. The moduli are Voigt's averages, an upper bound. Neighbours are counted within 0.4 Å of the sum of their covalent radii but not across four-membered rings, and their means are over the atoms other than hydrogen. The mean bond length averages each kind of bond's median, and leaves out bonds to hydrogen. The formation energy is from the elements' crystals and molecules, whose runs had their own cutoff and k-meshes, with no correction. The electrons' responses are plain r²SCAN's. The spectrum is of independent electrons on a finer mesh, with the empty bands raised by HSE06's shift. The index is at 633 nm, from ε∞ in a finite field, with that spectrum's dispersion. A defect's absorption can pull a cell's index below √ε∞.", "check_against_measurements": {"summary": "Against measurements on deposited films, at their measured densities, this method's mean error, and its root-mean-square error in a change, were: Young's modulus 15% high and 31% (9 cases, and 4 with no value); index 31% high and 76% (10 cases, and 7 with no value); dielectric constant κ 4% low and 23% (13 cases, and 1 with no value). Over amorphous materials of all sorts, they were 1% high and 2% for 50 bond lengths, and 1% high and 13% for 53 coordination numbers. The index did no better than predicting no change. No formation energy or thermal conductivity was compared.", "properties": {"Young's modulus": {"bar": "missed, with an error in a change of 31%, against a bar of 22% and 143% for predicting no change", "least_change_taken_as_resolved": "37%"}, "dielectric constant κ": {"bar": "missed, with an error in a change of 23%, against a bar of 15% and 40% for predicting no change", "least_change_taken_as_resolved": "27%"}, "mean bond length": {"bar": "missed, with an error in a change of 2.7% among films, against a bar of 2% and 22% for predicting no change", "least_change_taken_as_resolved": "4%"}, "mean coordination number": {"bar": "missed, with an error in a change of 13% (15% among films), against a bar of 10% and 69% for predicting no change", "least_change_taken_as_resolved": "17%"}}, "failed": {"refractive index": "an error in a change of 76%, against a bar of 3.5% and 18% for predicting no change"}}, "atoms_in_the_cell": {"B": 40, "C": 50, "H": 38}, "density_g_per_cm3": 1.558, "youngs_modulus_gpa": 96.631, "mean_coordination": 3.811, "mean_bond_length_angstrom": 1.607, "formation_energy_ev_per_atom": 0.217, "pressure_gpa": -1.481, "bulk_modulus_gpa": 57.699, "shear_modulus_gpa": 39.575, "failures": [], "structure_from_the_learned_potential": {"cubic_cell_side_angstrom": 10.452, "positions_angstrom": {"B": [[1.615, 0.958, 7.124], [4.123, 4.049, 3.047], [2.114, 1.448, 8.669], [9.717, 5.371, 10.43], [9.743, 1.788, 7.572], [4.153, 4.478, 8.647], [9.464, 1.413, 9.338], [8.823, 4.161, 7.486], [3.075, 4.833, 6.657], [0.409, 9.154, 0.444], [10.35, 0.083, 9.9], [1.065, 6.801, 4.304], [2.101, 3.272, 1.579], [0.119, 0.528, 6.356], [0.435, 2.761, 3.324], [5.972, 6.382, 5.411], [9.838, 4.976, 3.988], [4.528, 4.883, 5.647], [5.832, 5.076, 6.799], [1.826, 4.222, 9.541], [5.895, 2.835, 4.692], [5.168, 5.496, 3.994], [9.29, 5.501, 8.286], [9.792, 8.316, 6.761], [7.962, 9.517, 8.451], [0.228, 9.224, 8.895], [7.586, 4.222, 6.321], [8.072, 1.715, 5.294], [0.836, 6.403, 6.001], [7.63, 3.033, 8.082], [1.072, 5.528, 8.466], [9.516, 7.558, 9.293], [0.479, 0.655, 8.383], [10.151, 3.029, 5.762], [7.66, 8.416, 10.381], [1.072, 3.904, 7.819], [8.559, 5.9, 6.758], [3.305, 1.028, 7.001], [5.618, 2.113, 7.496], [9.641, 6.644, 4.591]], "C": [[9.771, 7.98, 2.637], [8.276, 1.617, 8.286], [4.74, 0.763, 3.73], [0.28, 8.033, 3.803], [2.17, 3.0, 8.372], [4.786, 3.91, 4.324], [3.42, 3.453, 7.729], [8.785, 7.603, 0.37], [1.938, 8.8, 0.687], [3.431, 4.089, 1.712], [4.453, 10.044, 2.889], [10.279, 6.15, 9.205], [9.74, 6.826, 6.213], [1.76, 2.231, 2.719], [5.64, 4.653, 8.348], [9.606, 2.425, 2.436], [4.027, 10.16, 6.816], [10.313, 4.152, 0.68], [9.542, 1.6, 5.861], [10.399, 9.465, 5.88], [6.684, 5.821, 3.948], [3.821, 4.934, 0.694], [9.795, 8.277, 1.304], [6.211, 0.67, 7.384], [5.909, 1.34, 4.175], [9.279, 8.636, 8.226], [7.221, 3.03, 5.477], [1.708, 5.519, 7.035], [5.387, 10.012, 6.969], [5.955, 8.627, 6.769], [9.615, 3.75, 1.866], [6.198, 3.217, 8.568], [9.021, 4.772, 2.666], [8.282, 5.765, 2.075], [7.104, 5.773, 6.385], [0.283, 3.772, 4.503], [5.569, 9.595, 1.975], [6.91, 9.188, 9.514], [8.644, 7.456, 3.561], [0.234, 9.27, 4.56], [5.984, 2.691, 9.999], [7.471, 6.651, 2.961], [10.176, 3.356, 7.317], [3.222, 5.062, 9.798], [4.124, 2.312, 7.192], [7.163, 0.773, 4.434], [7.51, 0.476, 7.885], [1.163, 3.77, 0.421], [8.467, 6.096, 0.64], [5.463, 7.889, 5.528]], "H": [[5.985, 9.719, 9.625], [4.373, 7.909, 5.498], [2.56, 2.226, 3.448], [5.854, 10.402, 1.303], [9.702, 2.412, 9.927], [6.176, 5.351, 8.997], [4.928, 2.531, 10.233], [0.43, 10.159, 3.951], [8.702, 2.275, 3.026], [5.711, 8.027, 7.652], [7.251, 4.922, 4.126], [3.856, 1.298, 4.051], [4.688, 5.577, 0.861], [2.623, 9.454, 0.15], [6.507, 1.746, 10.147], [3.464, 9.253, 6.618], [7.05, 8.65, 6.735], [9.775, 1.645, 1.704], [0.366, 0.102, 0.675], [6.379, 3.405, 0.278], [1.248, 8.687, 8.582], [4.35, 6.149, 3.406], [2.11, 7.774, 0.356], [8.248, 8.332, 4.09], [6.829, 7.317, 2.381], [1.712, 6.161, 3.52], [2.826, 0.938, 9.479], [5.249, 8.75, 1.365], [2.166, 8.809, 1.754], [5.782, 8.439, 4.638], [7.552, 5.853, 0.077], [1.625, 1.232, 2.297], [3.171, 6.142, 9.582], [7.39, 10.203, 4.15], [4.086, 9.23, 3.527], [6.466, 9.307, 2.521], [3.587, 10.314, 2.281], [1.254, 4.15, 4.838]]}}, "structure_relaxed_by_dft": {"cubic_cell_side_angstrom": 10.452, "positions_angstrom": {"B": [[1.632, 0.836, 7.13], [4.107, 4.059, 3.107], [2.036, 1.344, 8.73], [9.61, 5.36, 10.383], [9.773, 1.806, 7.558], [4.259, 4.484, 8.642], [9.526, 1.46, 9.329], [8.98, 4.292, 7.211], [3.008, 5.506, 6.369], [0.404, 9.118, 0.469], [10.288, 0.092, 9.942], [1.022, 6.671, 4.306], [2.105, 3.338, 1.587], [0.117, 0.504, 6.381], [0.466, 2.75, 3.323], [5.697, 6.409, 5.347], [9.802, 4.914, 4.145], [4.45, 5.13, 5.557], [5.87, 5.135, 6.631], [1.899, 4.27, 9.621], [5.806, 2.747, 4.767], [5.135, 5.474, 3.979], [9.543, 5.856, 7.644], [9.726, 8.384, 6.848], [7.947, 9.61, 8.584], [0.178, 9.257, 8.906], [7.69, 4.099, 6.114], [8.001, 1.556, 5.287], [1.023, 6.483, 6.011], [7.734, 3.143, 7.879], [1.061, 5.537, 8.48], [9.447, 7.56, 9.327], [0.444, 0.632, 8.373], [10.208, 2.941, 5.804], [7.624, 8.512, 0.037], [1.115, 3.809, 8.081], [8.683, 5.701, 6.124], [3.317, 0.955, 7.086], [5.658, 2.156, 7.456], [9.652, 6.571, 4.727]], "C": [[9.747, 7.991, 2.728], [8.309, 1.708, 8.21], [4.577, 0.693, 3.86], [0.283, 7.964, 3.882], [2.23, 2.933, 8.611], [4.72, 3.912, 4.41], [3.54, 3.229, 8.048], [8.743, 7.623, 0.441], [1.915, 8.673, 0.692], [3.444, 4.113, 1.751], [4.224, 9.957, 3.042], [10.131, 6.117, 9.101], [9.871, 6.857, 6.416], [1.745, 2.212, 2.639], [5.715, 4.771, 8.171], [9.592, 2.456, 2.414], [4.08, 10.114, 6.841], [10.291, 4.196, 0.698], [9.494, 1.567, 5.849], [10.318, 9.471, 5.917], [6.777, 5.747, 4.174], [3.89, 4.933, 0.73], [9.776, 8.28, 1.387], [6.269, 0.708, 7.339], [5.768, 1.246, 4.267], [9.187, 8.664, 8.285], [7.179, 2.904, 5.443], [1.85, 5.85, 7.157], [5.451, 10.023, 6.952], [6.063, 8.657, 6.679], [9.619, 3.794, 1.893], [6.311, 3.317, 8.409], [9.057, 4.797, 2.753], [8.298, 5.765, 2.164], [7.134, 5.678, 5.805], [0.326, 3.711, 4.529], [5.281, 9.541, 2.034], [6.88, 9.339, 9.673], [8.66, 7.459, 3.699], [0.305, 9.198, 4.663], [6.158, 2.895, 9.888], [7.517, 6.622, 3.138], [10.314, 3.374, 7.321], [3.323, 5.076, 9.825], [4.138, 2.246, 7.295], [7.049, 0.632, 4.489], [7.534, 0.537, 7.929], [1.162, 3.875, 0.465], [8.42, 6.096, 0.703], [5.475, 7.959, 5.447]], "H": [[5.993, 9.943, 9.751], [4.393, 8.107, 5.415], [2.574, 2.077, 3.325], [5.524, 10.383, 1.383], [9.777, 2.484, 9.878], [6.298, 5.473, 8.793], [5.11, 2.731, 10.172], [0.743, 10.011, 4.062], [8.749, 2.277, 3.091], [5.909, 8.03, 7.568], [7.014, 4.696, 3.982], [3.718, 1.29, 4.148], [4.774, 5.554, 0.915], [2.657, 9.284, 0.169], [6.694, 1.965, 10.095], [3.544, 9.189, 6.627], [7.149, 8.74, 6.555], [9.749, 1.673, 1.677], [0.383, 0.081, 0.687], [6.564, 3.666, 0.106], [1.194, 8.683, 8.627], [4.541, 6.097, 3.142], [2.016, 7.64, 0.336], [8.286, 8.34, 4.241], [6.791, 7.249, 2.607], [1.498, 5.975, 3.443], [2.779, 0.759, 9.472], [4.926, 8.717, 1.407], [2.155, 8.642, 1.761], [5.858, 8.444, 4.541], [7.465, 5.896, 0.183], [1.537, 1.286, 2.088], [3.331, 6.164, 9.622], [7.248, 10.073, 4.137], [3.916, 9.113, 3.675], [6.219, 9.239, 2.507], [3.312, 10.225, 2.495], [1.303, 4.092, 4.857]]}}, "run_times": ["melt and quenches on learned NEPs in LAMMPS, and an anneal on PET-MAD-S 1.6, 6 runs (127 to 128 atoms): 6,416 to 11,173 s each on 4 vCPUs (AMD EPYC).", "r²SCAN+rVV10 relaxation in VASP, 6 runs (127 to 128 atoms): 542 to 2,592 s each on 16 vCPUs (AMD EPYC, Intel Xeon).", "r²SCAN response to a field in VASP, 3 runs (128 atoms): 1,281 to 3,494 s each on 16 vCPUs (AMD EPYC).", "r²SCAN+rVV10 force constants in VASP, 3 runs (128 atoms): 472 to 1,362 s each on 16 vCPUs (AMD EPYC).", "r²SCAN+rVV10 elastic constants in VASP, 6 runs (127 to 128 atoms): 1,069 to 1,548 s each on 16 vCPUs (AMD EPYC).", "HSE06 levels in VASP, 4 runs (128 atoms): 91 to 112 s each on 16 vCPUs (AMD EPYC).", "r²SCAN optical spectrum in VASP, 4 runs (128 atoms): 300 to 413 s each on 16 vCPUs (AMD EPYC, Intel Xeon).", "r²SCAN response to a field in VASP, with no result: 83 s on 16 vCPUs (AMD EPYC)."]}